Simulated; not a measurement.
{"formula": "La5Pb3I", "space_group": "P6_3/mcm", "property": "orbital make-up of the electronic states", "method": {"name": "r²SCAN, with Löwdin's projections of the states", "program": "our DFT code", "known_error": "In our tests on 61 crystals, our DFT code and VASP agreed within 0.05 eV on a centre and 1 point on a share nine times in ten, but another choice of orbitals often changes a share by 10 to 60% of itself, and typically moves a centre by 0.1 eV, or by 0.3 for an early metal's d and 0.7 for a metal's p."}, "notes": ["Our DFT code projects the states on free atoms' orbitals, made orthogonal by Löwdin's method, and our own script averages over energy, so counts and shares are approximate.", "A shell's centre is the mean energy of the middle 80% of its filled states, over all its element's atoms, and its marks are the means around their 10% and 90% points. Its count includes its share of the bonds, so a formally empty shell has one too.", "Energies are from the Fermi level, and states are counted down to −12 eV, or −17 for La 5d, Pb 6s, Pb 6p and I 5p. A shell may have gaps between its marks, so its centre is a mean and needn't be a level. Weight in a distant band can pull a mark far out, and the centre too.", "Densities of states are of both spins, and are converged to about 5%, except beside narrow peaks and in dips. Those at the Fermi level are averaged over about 0.1 eV, so beside a steep edge they take in its tail.", "The rest of the states lies in shells that aren't named, such as most elements' outer s, or in no orbital, as between the atoms. Most metals' empty p shells aren't projected on, so their neighbours' counts and shares take in part of that weight.", "The d shell of La is wide enough to take in part of the neighbours' states, so its weight in the filled states and at the Fermi level can be too high.", "The f shell of La is empty in the free atom, so its count is mixed in from other states, and its weight in the filled states and at the Fermi level depends much on the projection.", "These states are calculated without spin–orbit coupling, which would split I 5p and Pb 6p.", "The remaining notes are on the crystal's structure and ground state.", "r²SCAN can give a metal moments that are too large, or that the real one lacks, and can choose the wrong order."], "caution": "The crystal's structure or ground state is in some doubt; see the notes after the results.", "values": {"filled_shells": {"La 5d": {"electrons_per_atom": 2.1, "centre_eV": -1.69, "lower_mark_eV": -6.8, "upper_mark_eV": -0.3}, "La 4f": {"electrons_per_atom": 0.1, "centre_eV": -1.16, "lower_mark_eV": -4.3, "upper_mark_eV": -0.3}, "Pb 6s": {"electrons_per_atom": 1.5, "centre_eV": -8.25, "lower_mark_eV": -8.6, "upper_mark_eV": -7.6}, "Pb 6p": {"electrons_per_atom": 3.0, "centre_eV": -1.43, "lower_mark_eV": -2.4, "upper_mark_eV": -0.6}, "I 5p": {"electrons_per_atom": 4.9, "centre_eV": -5.32, "lower_mark_eV": -6.2, "upper_mark_eV": -3.6}}, "states_at_the_fermi_level_per_eV_per_atom": 0.43, "mean_states_per_eV_per_atom_in_ranges_from_the_fermi_level": {"−1.5 to 0 eV": 0.87, "−0.3 to 0 eV": 0.58, "0 to 0.3 eV": 0.37, "0 to 1.5 eV": 1.06}, "shares_at_the_fermi_level_percent": {"La 5d": 80, "Pb 6p": 8, "La 4f": 7, "I 5p": 1, "the rest": 4}, "states_at_the_fermi_level_per_eV_per_atom_of_its_element": {"La 5d": 0.63, "La 4f": 0.053, "Pb 6s": 0.003, "Pb 6p": 0.11, "I 5p": 0.021}}, "structure": {"cell": {"a": 9.863, "c": 7.207}, "sites": [["La", "4d", "1/3", "2/3", 0], ["La", "6g", 0.2769, 0, 0.25], ["Pb", "6g", 0.6157, 0, 0.25], ["I", "2b", 0, 0, 0]], "relaxed_in": "r²SCAN", "starting_structure": "a measured one from the Crystallography Open Database"}, "ground_state": {"method": "r²SCAN", "program": "our DFT code", "energy_above_hull_meV_per_atom": 0, "magnetic_order": "ferromagnetic"}, "notes_on_the_results": {"notes": ["Within 1.5 eV of the Fermi level the density of states, per eV and atom and averaged over about 0.1 eV, is highest (3.50) at the upper end of that range. Within 1.5 eV of the Fermi level it is lowest (0.35) at +0.10 eV.", "The remaining notes are on the crystal's structure and ground state.", "Its volume ends 6% larger than in the measured structure from which it began, which is beyond the usual error."]}, "run_times": {"this_property": ["Our DFT code, r²SCAN single point with density of states (18 atoms, 80 k-points, 576-point k-mesh for the density of states, spin-polarised): 1.7 min on 16 vCPUs (AMD EPYC)."]}}